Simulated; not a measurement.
{"material": "amorphous Hf₀.₇Y₀.₃O₁.₈₅ on 4H-SiC", "family": "amorphous insulators on GaN and silicon carbide", "design": {"channel": "4H-SiC", "host": "Hf", "guest": "Y", "share": 0.3, "nitrogen": 0}, "what": "one periodic stack of amorphous Hf₀.₇Y₀.₃O₁.₈₅ and 4H-SiC(0001), with two interfaces", "formula": "Hf23Y10C120H24O73Si120", "method": "Quenched from the melt with the learned potential PET-MAD, and partly relaxed in r²SCAN with the channel's inner planes held. The barriers use this stack's line-up, HSE06 edges for the channel, and dielectric-dependent PBE0 edges for the vibrating glass. The channel is two mirrored halves, whose backs are capped with hydrogen and face each other across a gap.", "check_against_measurements": {"summary": "Barriers for holes were compared with 18 photoemission values from three groups, mostly of simple oxides on GaN. A change of insulator within one group's values was 0.63 eV off, against 1.03 eV for predicting no change, but among the metal oxides alone it was hardly better than predicting no change. Barriers for electrons failed the same check (1.6 eV off, no better than no change), and oxynitrides, the interface's own dipole and the other properties are unchecked.", "properties": {"barrier for holes": {"bar": "missed, with an error in a change of 0.63 eV, where 0.5 was allowed and predicting no change gives 1.03", "least_change_taken_as_resolved": "0.65 eV"}}, "failed": {"barrier for electrons": "an error in a change of 1.63 eV, against a bar of 0.50 and 1.60 for predicting no change"}}, "known_limit": "Against 12 measured cases on GaN and SiC, ten of this method's conduction edges were within about 0.8 eV, as often high as low. MgO's was about 3 eV too low, and that of an oxide of Al and Ti 1.5 eV too high. So a change in the barrier for electrons between insulators was no better than predicting none.", "caveats": ["By our own rule, a cell is partly crystallised if its cations' strongest Bragg peak is over half a perfect crystal's. Glassy ones have 0.15 to 0.4 of it, and some lie between.", "The hybrid's gaps of these glasses can miss those of real films by about 2 eV either way. Silica's is 9.9 eV against a measured 8.9 (Afanas'ev and Stesmans, 2000), and MgO's barriers on GaN are 2.3 eV for holes and 0.1 for electrons, against a measured 1.2 and 2.8 (Supardan and colleagues, 2019)."], "against_photoemission": "This very pair wasn't compared. In the check's HfO₂ on 4H-SiC, the insulator's conduction edge over the channel's valence edge is 0.23 eV above one group's measured value, and the barrier for holes is 0.57 eV above one group's measured value. This design may miss by another amount.", "quench_ps": 13.8, "partly_crystallised": false, "strongest_bragg_peak_of_the_cations": 0.328, "barriers_ev": {"electrons": 0.493, "holes": 2.558}, "r2scan_gap_at_one_k_point_ev": 2.999, "largest_force_left_ev_angstrom": 0.104, "structure_from_learned_potential": {"lattice_angstrom": [[9.228, 5.328, 0.0], [-9.228, 5.328, 0.0], [0.0, 0.0, 44.115]], "sites_fractional": [["Si", 0.011, 0.5077, 0.62], ["Si", 0.1682, 0.8389, 0.6213], ["Si", 0.0008, 0.0022, 0.621], ["Si", 0.1648, 0.33, 0.6215], ["Si", 0.3369, 0.6722, 0.6208], ["Si", 0.338, 0.1716, 0.6214], ["Si", 0.497, 0.5009, 0.623], ["Si", 0.6699, 0.8391, 0.6215], ["Si", 0.4974, 0.0006, 0.6211], ["Si", 0.6685, 0.3389, 0.6224], ["Si", 0.8305, 0.6658, 0.6222], ["Si", 0.8357, 0.1731, 0.6207], ["C", 0.1731, 0.6755, 0.6062], ["C", 0.3341, 0.0031, 0.6066], ["C", 0.168, 0.1663, 0.6069], ["C", 0.3323, 0.5015, 0.6079], ["C", 0.5033, 0.8371, 0.6069], ["C", 0.5033, 0.3391, 0.6074], ["C", 0.6651, 0.6683, 0.608], ["C", 0.8356, 0.0048, 0.607], ["C", 0.6654, 0.1696, 0.6079], ["C", 0.8372, 0.5031, 0.6078], ["C", 0.9981, 0.833, 0.6078], ["C", 0.0022, 0.3361, 0.6063], ["Si", 0.1679, 0.6684, 0.5638], ["Si", 0.3333, 0.0004, 0.5641], ["Si", 0.1667, 0.1664, 0.5643], ["Si", 0.3332, 0.5001, 0.5646], ["Si", 0.5005, 0.8338, 0.5641], ["Si", 0.5007, 0.3346, 0.5645], ["Si", 0.666, 0.6666, 0.5647], ["Si", 0.8338, 0.0009, 0.5642], ["Si", 0.6661, 0.1673, 0.5646], ["Si", 0.8337, 0.5005, 0.5646], ["Si", 0.9995, 0.8329, 0.5645], ["Si", 0.0004, 0.3335, 0.5639], ["C", 0.1667, 0.5, 0.55], ["C", 0.3333, 0.8333, 0.55], ["C", 0.1667, 1.0, 0.55], ["C", 0.3333, 0.3333, 0.55], ["C", 0.5, 0.6667, 0.55], ["C", 0.5, 0.1667, 0.55], ["C", 0.6667, 0.5, 0.55], ["C", 0.8333, 0.8333, 0.55], ["C", 0.6667, 1.0, 0.55], ["C", 0.8333, 0.3333, 0.55], ["C", 0.0, 0.6667, 0.55], ["C", 0.0, 0.1667, 0.55], ["Si", 0.1667, 0.5, 0.507], ["Si", 0.3333, 0.8333, 0.507], ["Si", 0.1667, 1.0, 0.507], ["Si", 0.3333, 0.3333, 0.507], ["Si", 0.5, 0.6667, 0.507], ["Si", 0.5, 0.1667, 0.507], ["Si", 0.6667, 0.5, 0.507], ["Si", 0.8333, 0.8333, 0.507], ["Si", 0.6667, 1.0, 0.507], ["Si", 0.8333, 0.3333, 0.507], ["Si", 0.0, 0.6667, 0.507], ["Si", 0.0, 0.1667, 0.507], ["C", 0.1667, 0.6667, 0.4928], ["C", 0.3333, 0.0, 0.4928], ["C", 0.1667, 0.1667, 0.4928], ["C", 0.3333, 0.5, 0.4928], ["C", 0.5, 0.8333, 0.4928], ["C", 0.5, 0.3333, 0.4928], ["C", 0.6667, 0.6667, 0.4928], ["C", 0.8333, 0.0, 0.4928], ["C", 0.6667, 0.1667, 0.4928], ["C", 0.8333, 0.5, 0.4928], ["C", 0.0, 0.8333, 0.4928], ["C", 0.0, 0.3333, 0.4928], ["Si", 0.1667, 0.6667, 0.45], ["Si", 0.3333, 0.0, 0.45], ["Si", 0.1667, 0.1667, 0.45], ["Si", 0.3333, 0.5, 0.45], ["Si", 0.5, 0.8333, 0.45], ["Si", 0.5, 0.3333, 0.45], ["Si", 0.6667, 0.6667, 0.45], ["Si", 0.8333, 0.0, 0.45], ["Si", 0.6667, 0.1667, 0.45], ["Si", 0.8333, 0.5, 0.45], ["Si", 0.0, 0.8333, 0.45], ["Si", 0.0, 0.3333, 0.45], ["C", 1.0, 0.5, 0.4358], ["C", 0.1667, 0.8333, 0.4358], ["C", 0.0, 0.0, 0.4358], ["C", 0.1667, 0.3333, 0.4358], ["C", 0.3333, 0.6667, 0.4358], ["C", 0.3333, 0.1667, 0.4358], ["C", 0.5, 0.5, 0.4358], ["C", 0.6667, 0.8333, 0.4358], ["C", 0.5, 1.0, 0.4358], ["C", 0.6667, 0.3333, 0.4358], ["C", 0.8333, 0.6667, 0.4358], ["C", 0.8333, 0.1667, 0.4358], ["Si", 1.0, 0.5, 0.3929], ["Si", 0.1667, 0.8333, 0.3929], ["Si", 0.0, 0.0, 0.3929], ["Si", 0.1667, 0.3333, 0.3929], ["Si", 0.3333, 0.6667, 0.3929], ["Si", 0.3333, 0.1667, 0.3929], ["Si", 0.5, 0.5, 0.3929], ["Si", 0.6667, 0.8333, 0.3929], ["Si", 0.5, 1.0, 0.3929], ["Si", 0.6667, 0.3333, 0.3929], ["Si", 0.8333, 0.6667, 0.3929], ["Si", 0.8333, 0.1667, 0.3929], ["C", 0.1667, 0.6667, 0.3786], ["C", 0.3333, 0.0, 0.3786], ["C", 0.1667, 0.1667, 0.3786], ["C", 0.3333, 0.5, 0.3786], ["C", 0.5, 0.8333, 0.3786], ["C", 0.5, 0.3333, 0.3786], ["C", 0.6667, 0.6667, 0.3786], ["C", 0.8333, 0.0, 0.3786], ["C", 0.6667, 0.1667, 0.3786], ["C", 0.8333, 0.5, 0.3786], ["C", 0.0, 0.8333, 0.3786], ["C", 0.0, 0.3333, 0.3786], ["H", 0.1667, 0.6667, 0.3543], ["H", 0.3333, 0.0, 0.3543], ["H", 0.1667, 0.1667, 0.3543], ["H", 0.3333, 0.5, 0.3543], ["H", 0.5, 0.8333, 0.3543], ["H", 0.5, 0.3333, 0.3543], ["H", 0.6667, 0.6667, 0.3543], ["H", 0.8333, 0.0, 0.3543], ["H", 0.6667, 0.1667, 0.3543], ["H", 0.8333, 0.5, 0.3543], ["H", 0.0, 0.8333, 0.3543], ["H", 0.0, 0.3333, 0.3543], ["Si", 0.0011, 0.5054, 0.9992], ["Si", 0.1646, 0.8359, 0.0013], ["Si", 0.9964, 0.9972, 0.9996], ["Si", 0.1676, 0.3278, 0.9969], ["Si", 0.3295, 0.6662, 0.9982], ["Si", 0.3334, 0.1646, 0.0017], ["Si", 0.4963, 0.4964, 0.0007], ["Si", 0.6625, 0.8311, 0.9988], ["Si", 0.496, 0.9986, 0.0003], ["Si", 0.6655, 0.3355, 0.001], ["Si", 0.8261, 0.6659, 0.0011], ["Si", 0.8245, 0.1659, 0.9984], ["C", 0.166, 0.6679, 0.0143], ["C", 0.3318, 0.9988, 0.0154], ["C", 0.1648, 0.1646, 0.0142], ["C", 0.329, 0.4979, 0.0127], ["C", 0.4967, 0.8315, 0.0133], ["C", 0.4994, 0.3334, 0.0152], ["C", 0.661, 0.6654, 0.0148], ["C", 0.8287, 0.0002, 0.0131], ["C", 0.6628, 0.167, 0.0145], ["C", 0.833, 0.5009, 0.0143], ["C", 0.9954, 0.8312, 0.0145], ["C", 0.9993, 0.333, 0.011], ["Si", 0.1667, 0.6667, 0.057], ["Si", 0.3332, 0.9997, 0.0576], ["Si", 0.1662, 0.1667, 0.0568], ["Si", 0.3321, 0.4995, 0.0563], ["Si", 0.4994, 0.8327, 0.0565], ["Si", 0.5001, 0.3336, 0.0575], ["Si", 0.6656, 0.6667, 0.0572], ["Si", 0.8322, 0.0002, 0.0564], ["Si", 0.6662, 0.1666, 0.0571], ["Si", 0.8336, 0.5002, 0.0571], ["Si", 0.9991, 0.8331, 0.0572], ["Si", 0.0003, 0.3331, 0.0558], ["C", 0.1667, 0.5, 0.0712], ["C", 0.3333, 0.8333, 0.0712], ["C", 0.1667, 1.0, 0.0712], ["C", 0.3333, 0.3333, 0.0712], ["C", 0.5, 0.6667, 0.0712], ["C", 0.5, 0.1667, 0.0712], ["C", 0.6667, 0.5, 0.0712], ["C", 0.8333, 0.8333, 0.0712], ["C", 0.6667, 1.0, 0.0712], ["C", 0.8333, 0.3333, 0.0712], ["C", 0.0, 0.6667, 0.0712], ["C", 0.0, 0.1667, 0.0712], ["Si", 0.1667, 0.5, 0.1141], ["Si", 0.3333, 0.8333, 0.1141], ["Si", 0.1667, 1.0, 0.1141], ["Si", 0.3333, 0.3333, 0.1141], ["Si", 0.5, 0.6667, 0.1141], ["Si", 0.5, 0.1667, 0.1141], ["Si", 0.6667, 0.5, 0.1141], ["Si", 0.8333, 0.8333, 0.1141], ["Si", 0.6667, 1.0, 0.1141], ["Si", 0.8333, 0.3333, 0.1141], ["Si", 0.0, 0.6667, 0.1141], ["Si", 0.0, 0.1667, 0.1141], ["C", 0.1667, 0.6667, 0.1284], ["C", 0.3333, 0.0, 0.1284], ["C", 0.1667, 0.1667, 0.1284], ["C", 0.3333, 0.5, 0.1284], ["C", 0.5, 0.8333, 0.1284], ["C", 0.5, 0.3333, 0.1284], ["C", 0.6667, 0.6667, 0.1284], ["C", 0.8333, 0.0, 0.1284], ["C", 0.6667, 0.1667, 0.1284], ["C", 0.8333, 0.5, 0.1284], ["C", 0.0, 0.8333, 0.1284], ["C", 0.0, 0.3333, 0.1284], ["Si", 0.1667, 0.6667, 0.1712], ["Si", 0.3333, 0.0, 0.1712], ["Si", 0.1667, 0.1667, 0.1712], ["Si", 0.3333, 0.5, 0.1712], ["Si", 0.5, 0.8333, 0.1712], ["Si", 0.5, 0.3333, 0.1712], ["Si", 0.6667, 0.6667, 0.1712], ["Si", 0.8333, 0.0, 0.1712], ["Si", 0.6667, 0.1667, 0.1712], ["Si", 0.8333, 0.5, 0.1712], ["Si", 0.0, 0.8333, 0.1712], ["Si", 0.0, 0.3333, 0.1712], ["C", 1.0, 0.5, 0.1854], ["C", 0.1667, 0.8333, 0.1854], ["C", 0.0, 0.0, 0.1854], ["C", 0.1667, 0.3333, 0.1854], ["C", 0.3333, 0.6667, 0.1854], ["C", 0.3333, 0.1667, 0.1854], ["C", 0.5, 0.5, 0.1854], ["C", 0.6667, 0.8333, 0.1854], ["C", 0.5, 1.0, 0.1854], ["C", 0.6667, 0.3333, 0.1854], ["C", 0.8333, 0.6667, 0.1854], ["C", 0.8333, 0.1667, 0.1854], ["Si", 1.0, 0.5, 0.2283], ["Si", 0.1667, 0.8333, 0.2283], ["Si", 0.0, 0.0, 0.2283], ["Si", 0.1667, 0.3333, 0.2283], ["Si", 0.3333, 0.6667, 0.2283], ["Si", 0.3333, 0.1667, 0.2283], ["Si", 0.5, 0.5, 0.2283], ["Si", 0.6667, 0.8333, 0.2283], ["Si", 0.5, 1.0, 0.2283], ["Si", 0.6667, 0.3333, 0.2283], ["Si", 0.8333, 0.6667, 0.2283], ["Si", 0.8333, 0.1667, 0.2283], ["C", 0.1667, 0.6667, 0.2426], ["C", 0.3333, 0.0, 0.2426], ["C", 0.1667, 0.1667, 0.2426], ["C", 0.3333, 0.5, 0.2426], ["C", 0.5, 0.8333, 0.2426], ["C", 0.5, 0.3333, 0.2426], ["C", 0.6667, 0.6667, 0.2426], ["C", 0.8333, 0.0, 0.2426], ["C", 0.6667, 0.1667, 0.2426], ["C", 0.8333, 0.5, 0.2426], ["C", 0.0, 0.8333, 0.2426], ["C", 0.0, 0.3333, 0.2426], ["H", 0.1667, 0.6667, 0.2669], ["H", 0.3333, 0.0, 0.2669], ["H", 0.1667, 0.1667, 0.2669], ["H", 0.3333, 0.5, 0.2669], ["H", 0.5, 0.8333, 0.2669], ["H", 0.5, 0.3333, 0.2669], ["H", 0.6667, 0.6667, 0.2669], ["H", 0.8333, 0.0, 0.2669], ["H", 0.6667, 0.1667, 0.2669], ["H", 0.8333, 0.5, 0.2669], ["H", 0.0, 0.8333, 0.2669], ["H", 0.0, 0.3333, 0.2669], ["O", 0.9954, 0.9904, 0.6586], ["O", 0.3314, 0.8693, 0.9026], ["O", 0.2323, 0.387, 0.8645], ["Y", 0.1882, 0.0615, 0.6905], ["O", 0.7121, 0.4046, 0.7955], ["O", 0.6433, 0.0801, 0.8935], ["Hf", 0.7317, 0.3545, 0.7496], ["O", 0.4539, 0.1741, 0.9089], ["O", 0.1238, 0.1988, 0.8243], ["Y", 0.903, 0.73, 0.8698], ["Y", 0.593, 0.7647, 0.7464], ["Y", 0.8904, 0.3768, 0.6867], ["O", 0.1347, 0.5884, 0.8061], ["O", 0.0236, 0.6717, 0.9094], ["Hf", 0.5244, 0.2962, 0.8204], ["O", 0.5749, 0.134, 0.7774], ["O", 0.7985, 0.9652, 0.7178], ["O", 0.8048, 0.1656, 0.9608], ["O", 0.2038, 0.6536, 0.7129], ["Hf", 0.7505, 0.1528, 0.8045], ["O", 0.4892, 0.8816, 0.7199], ["O", 0.6728, 0.6688, 0.7107], ["O", 0.6743, 0.3438, 0.9632], ["O", 0.311, 0.9784, 0.7168], ["O", 0.359, 0.1444, 0.846], ["O", 0.9338, 0.7253, 0.8145], ["Hf", 0.1616, 0.4067, 0.8227], ["O", 0.8642, 0.5075, 0.8568], ["Hf", 0.4245, 0.0216, 0.872], ["O", 0.6389, 0.2032, 0.8408], ["O", 0.0197, 0.953, 0.8466], ["O", 0.3892, 0.5351, 0.7342], ["O", 0.2016, 0.3844, 0.7786], ["O", 0.4897, 0.4949, 0.6609], ["O", 0.8055, 0.4924, 0.7137], ["O", 0.0456, 0.3578, 0.7191], ["Hf", 0.3298, 0.7769, 0.8182], ["O", 0.1596, 0.1583, 0.9051], ["Hf", 0.6077, 0.1661, 0.9345], ["Hf", 0.1892, 0.0249, 0.815], ["O", 0.4978, 0.0071, 0.9633], ["O", 0.1911, 0.2054, 0.728], ["O", 0.0412, 0.5204, 0.6561], ["O", 0.4847, 0.9822, 0.6586], ["O", 0.1713, 0.8473, 0.9644], ["O", 0.349, 0.1698, 0.9652], ["O", 0.8753, 0.2829, 0.7711], ["Y", 0.9595, 0.1473, 0.7471], ["O", 0.7706, 0.3542, 0.911], ["O", 0.5365, 0.362, 0.7323], ["Hf", 0.2094, 0.7399, 0.9347], ["O", 0.654, 0.8125, 0.9617], ["O", 0.8002, 0.6532, 0.9641], ["O", 0.4907, 0.4844, 0.9631], ["Hf", 0.8149, 0.3002, 0.8712], ["O", 0.5359, 0.4595, 0.841], ["Hf", 0.851, 0.5386, 0.9347], ["Y", 0.9651, 0.7766, 0.7586], ["O", 0.8154, 0.0529, 0.8384], ["O", 0.9413, 0.557, 0.7636], ["O", 0.9363, 0.3374, 0.8286], ["Y", 0.9612, 0.1306, 0.9347], ["O", 0.8103, 0.6608, 0.66], ["O", 0.3466, 0.1755, 0.6577], ["O", 0.5439, 0.7266, 0.896], ["Hf", 0.8359, 0.8853, 0.8103], ["O", 0.3427, 0.6824, 0.6586], ["O", 0.3572, 0.6089, 0.8318], ["O", 0.0231, 0.9863, 0.7828], ["O", 0.7507, 0.6263, 0.9076], ["O", 0.2382, 0.9061, 0.7818], ["Hf", 0.9186, 0.5333, 0.8118], ["O", 0.991, 0.9932, 0.9634], ["O", 0.5034, 0.9066, 0.8456], ["O", 0.1609, 0.3169, 0.658], ["Hf", 0.0474, 0.1453, 0.8675], ["O", 0.7599, 0.9944, 0.7817], ["Y", 0.2616, 0.4889, 0.6888], ["Hf", 0.8347, 0.8338, 0.6871], ["O", 0.006, 0.5332, 0.9618], ["O", 0.7491, 0.7441, 0.7752], ["Hf", 0.6787, 0.9124, 0.8729], ["O", 0.8325, 0.1835, 0.6578], ["Hf", 0.4451, 0.5418, 0.8664], ["Y", 0.134, 0.5288, 0.7539], ["O", 0.6777, 0.3567, 0.66], ["O", 0.6852, 0.8565, 0.6588], ["Hf", 0.3471, 0.3442, 0.7531], ["O", 0.176, 0.3077, 0.9592], ["O", 0.3613, 0.2266, 0.7894], ["O", 0.9987, 0.8712, 0.7144], ["O", 0.1766, 0.8511, 0.659], ["Hf", 0.332, 0.2755, 0.9309], ["Hf", 0.632, 0.4805, 0.6912], ["Hf", 0.6084, 0.6484, 0.9334], ["O", 0.8654, 0.9732, 0.8946], ["Hf", 0.3117, 0.8257, 0.6872], ["O", 0.4494, 0.4603, 0.9076], ["Hf", 0.414, 0.9674, 0.7544], ["Y", 0.6675, 0.0275, 0.6888], ["O", 0.4205, 0.8007, 0.7767], ["O", 0.9583, 0.2544, 0.8882], ["O", 0.7165, 0.2082, 0.7192], ["O", 0.2435, 0.8799, 0.8414], ["O", 0.7132, 0.7677, 0.847], ["O", 0.3175, 0.6694, 0.961]]}, "structure_after_r2scan": {"lattice_angstrom": [[9.228, 5.328, 0.0], [-9.228, 5.328, 0.0], [0.0, 0.0, 44.115]], "sites_fractional": [["Si", 0.0052, 0.5084, 0.6197], ["Si", 0.1705, 0.836, 0.6217], ["Si", 0.0038, 0.0017, 0.6214], ["Si", 0.1626, 0.3332, 0.6215], ["Si", 0.3375, 0.6677, 0.6202], ["Si", 0.3377, 0.1719, 0.6216], ["Si", 0.5013, 0.499, 0.6232], ["Si", 0.6712, 0.8363, 0.6213], ["Si", 0.4977, 0.9976, 0.6213], ["Si", 0.6692, 0.3349, 0.6217], ["Si", 0.8318, 0.6634, 0.6215], ["Si", 0.8364, 0.1703, 0.62], ["C", 0.1736, 0.6727, 0.6063], ["C", 0.3346, 0.0027, 0.6072], ["C", 0.168, 0.1685, 0.6075], ["C", 0.3347, 0.4989, 0.608], ["C", 0.5039, 0.8347, 0.607], ["C", 0.5037, 0.3366, 0.6073], ["C", 0.6665, 0.6669, 0.6079], ["C", 0.8373, 0.0024, 0.6071], ["C", 0.6655, 0.1659, 0.6077], ["C", 0.834, 0.501, 0.6066], ["C", 0.0006, 0.8319, 0.6082], ["C", 0.0006, 0.3371, 0.6061], ["Si", 0.1682, 0.6682, 0.5639], ["Si", 0.3335, 0.0004, 0.5644], ["Si", 0.1666, 0.1669, 0.5645], ["Si", 0.3337, 0.4994, 0.5646], ["Si", 0.5008, 0.8336, 0.5641], ["Si", 0.5007, 0.3342, 0.5645], ["Si", 0.6661, 0.6661, 0.5646], ["Si", 0.8342, 0.0003, 0.5642], ["Si", 0.6659, 0.1665, 0.5644], ["Si", 0.8329, 0.5, 0.5641], ["Si", 0.0001, 0.8327, 0.5646], ["Si", 0.0001, 0.3339, 0.5639], ["C", 0.1667, 0.5, 0.55], ["C", 0.3333, 0.8333, 0.55], ["C", 0.1667, 1.0, 0.55], ["C", 0.3333, 0.3333, 0.55], ["C", 0.5, 0.6667, 0.55], ["C", 0.5, 0.1667, 0.55], ["C", 0.6667, 0.5, 0.55], ["C", 0.8333, 0.8333, 0.55], ["C", 0.6667, 1.0, 0.55], ["C", 0.8333, 0.3333, 0.55], ["C", 0.0, 0.6667, 0.55], ["C", 0.0, 0.1667, 0.55], ["Si", 0.1667, 0.5, 0.507], ["Si", 0.3333, 0.8333, 0.507], ["Si", 0.1667, 1.0, 0.507], ["Si", 0.3333, 0.3333, 0.507], ["Si", 0.5, 0.6667, 0.507], ["Si", 0.5, 0.1667, 0.507], ["Si", 0.6667, 0.5, 0.507], ["Si", 0.8333, 0.8333, 0.507], ["Si", 0.6667, 1.0, 0.507], ["Si", 0.8333, 0.3333, 0.507], ["Si", 0.0, 0.6667, 0.507], ["Si", 0.0, 0.1667, 0.507], ["C", 0.1667, 0.6667, 0.4928], ["C", 0.3333, 0.0, 0.4928], ["C", 0.1667, 0.1667, 0.4928], ["C", 0.3333, 0.5, 0.4928], ["C", 0.5, 0.8333, 0.4928], ["C", 0.5, 0.3333, 0.4928], ["C", 0.6667, 0.6667, 0.4928], ["C", 0.8333, 0.0, 0.4928], ["C", 0.6667, 0.1667, 0.4928], ["C", 0.8333, 0.5, 0.4928], ["C", 0.0, 0.8333, 0.4928], ["C", 0.0, 0.3333, 0.4928], ["Si", 0.1667, 0.6667, 0.45], ["Si", 0.3333, 0.0, 0.45], ["Si", 0.1667, 0.1667, 0.45], ["Si", 0.3333, 0.5, 0.45], ["Si", 0.5, 0.8333, 0.45], ["Si", 0.5, 0.3333, 0.45], ["Si", 0.6667, 0.6667, 0.45], ["Si", 0.8333, 0.0, 0.45], ["Si", 0.6667, 0.1667, 0.45], ["Si", 0.8333, 0.5, 0.45], ["Si", 0.0, 0.8333, 0.45], ["Si", 0.0, 0.3333, 0.45], ["C", 1.0, 0.5, 0.4358], ["C", 0.1667, 0.8333, 0.4358], ["C", 0.0, 0.0, 0.4358], ["C", 0.1667, 0.3333, 0.4358], ["C", 0.3333, 0.6667, 0.4358], ["C", 0.3333, 0.1667, 0.4358], ["C", 0.5, 0.5, 0.4358], ["C", 0.6667, 0.8333, 0.4358], ["C", 0.5, 1.0, 0.4358], ["C", 0.6667, 0.3333, 0.4358], ["C", 0.8333, 0.6667, 0.4358], ["C", 0.8333, 0.1667, 0.4358], ["Si", 1.0, 0.5, 0.3929], ["Si", 0.1667, 0.8333, 0.3929], ["Si", 0.0, 0.0, 0.3929], ["Si", 0.1667, 0.3333, 0.3929], ["Si", 0.3333, 0.6667, 0.3929], ["Si", 0.3333, 0.1667, 0.3929], ["Si", 0.5, 0.5, 0.3929], ["Si", 0.6667, 0.8333, 0.3929], ["Si", 0.5, 1.0, 0.3929], ["Si", 0.6667, 0.3333, 0.3929], ["Si", 0.8333, 0.6667, 0.3929], ["Si", 0.8333, 0.1667, 0.3929], ["C", 0.1667, 0.6667, 0.3786], ["C", 0.3333, 0.0, 0.3786], ["C", 0.1667, 0.1667, 0.3786], ["C", 0.3333, 0.5, 0.3786], ["C", 0.5, 0.8333, 0.3786], ["C", 0.5, 0.3333, 0.3786], ["C", 0.6667, 0.6667, 0.3786], ["C", 0.8333, 0.0, 0.3786], ["C", 0.6667, 0.1667, 0.3786], ["C", 0.8333, 0.5, 0.3786], ["C", 0.0, 0.8333, 0.3786], ["C", 0.0, 0.3333, 0.3786], ["H", 0.1667, 0.6667, 0.3543], ["H", 0.3333, 0.0, 0.3543], ["H", 0.1667, 0.1667, 0.3543], ["H", 0.3333, 0.5, 0.3543], ["H", 0.5, 0.8333, 0.3543], ["H", 0.5, 0.3333, 0.3543], ["H", 0.6667, 0.6667, 0.3543], ["H", 0.8333, 0.0, 0.3543], ["H", 0.6667, 0.1667, 0.3543], ["H", 0.8333, 0.5, 0.3543], ["H", 0.0, 0.8333, 0.3543], ["H", 0.0, 0.3333, 0.3543], ["Si", 0.0014, 0.5036, 0.9996], ["Si", 0.1651, 0.8341, 0.001], ["Si", 0.9975, 0.996, 0.9999], ["Si", 0.1656, 0.3273, 0.9982], ["Si", 0.3298, 0.6639, 0.999], ["Si", 0.3339, 0.1635, 0.0012], ["Si", 0.496, 0.4959, 0.0013], ["Si", 0.6635, 0.8292, 0.9986], ["Si", 0.4967, 0.9968, 0.0003], ["Si", 0.6655, 0.3325, 0.0004], ["Si", 0.8261, 0.6631, 0.0007], ["Si", 0.8255, 0.1634, 0.9987], ["C", 0.1662, 0.6667, 0.0145], ["C", 0.332, 0.9978, 0.015], ["C", 0.1656, 0.1637, 0.0142], ["C", 0.3287, 0.4965, 0.0134], ["C", 0.4978, 0.8301, 0.0133], ["C", 0.4999, 0.3322, 0.0148], ["C", 0.662, 0.6642, 0.0147], ["C", 0.8296, 0.9982, 0.0132], ["C", 0.6634, 0.1652, 0.0143], ["C", 0.8325, 0.4988, 0.0141], ["C", 0.9955, 0.8291, 0.0141], ["C", 0.9983, 0.3316, 0.0115], ["Si", 0.1667, 0.6667, 0.057], ["Si", 0.3331, 0.9995, 0.0574], ["Si", 0.1664, 0.1663, 0.0569], ["Si", 0.332, 0.4992, 0.0567], ["Si", 0.4997, 0.8326, 0.0565], ["Si", 0.5003, 0.3332, 0.0574], ["Si", 0.6658, 0.6665, 0.0572], ["Si", 0.8321, 0.9996, 0.0564], ["Si", 0.6661, 0.1663, 0.057], ["Si", 0.8333, 0.4998, 0.057], ["Si", 0.999, 0.8324, 0.057], ["Si", 0.9999, 0.3328, 0.0561], ["C", 0.1667, 0.5, 0.0712], ["C", 0.3333, 0.8333, 0.0712], ["C", 0.1667, 1.0, 0.0712], ["C", 0.3333, 0.3333, 0.0712], ["C", 0.5, 0.6667, 0.0712], ["C", 0.5, 0.1667, 0.0712], ["C", 0.6667, 0.5, 0.0712], ["C", 0.8333, 0.8333, 0.0712], ["C", 0.6667, 1.0, 0.0712], ["C", 0.8333, 0.3333, 0.0712], ["C", 0.0, 0.6667, 0.0712], ["C", 0.0, 0.1667, 0.0712], ["Si", 0.1667, 0.5, 0.1141], ["Si", 0.3333, 0.8333, 0.1141], ["Si", 0.1667, 1.0, 0.1141], ["Si", 0.3333, 0.3333, 0.1141], ["Si", 0.5, 0.6667, 0.1141], ["Si", 0.5, 0.1667, 0.1141], ["Si", 0.6667, 0.5, 0.1141], ["Si", 0.8333, 0.8333, 0.1141], ["Si", 0.6667, 1.0, 0.1141], ["Si", 0.8333, 0.3333, 0.1141], ["Si", 0.0, 0.6667, 0.1141], ["Si", 0.0, 0.1667, 0.1141], ["C", 0.1667, 0.6667, 0.1284], ["C", 0.3333, 0.0, 0.1284], ["C", 0.1667, 0.1667, 0.1284], ["C", 0.3333, 0.5, 0.1284], ["C", 0.5, 0.8333, 0.1284], ["C", 0.5, 0.3333, 0.1284], ["C", 0.6667, 0.6667, 0.1284], ["C", 0.8333, 0.0, 0.1284], ["C", 0.6667, 0.1667, 0.1284], ["C", 0.8333, 0.5, 0.1284], ["C", 0.0, 0.8333, 0.1284], ["C", 0.0, 0.3333, 0.1284], ["Si", 0.1667, 0.6667, 0.1712], ["Si", 0.3333, 0.0, 0.1712], ["Si", 0.1667, 0.1667, 0.1712], ["Si", 0.3333, 0.5, 0.1712], ["Si", 0.5, 0.8333, 0.1712], ["Si", 0.5, 0.3333, 0.1712], ["Si", 0.6667, 0.6667, 0.1712], ["Si", 0.8333, 0.0, 0.1712], ["Si", 0.6667, 0.1667, 0.1712], ["Si", 0.8333, 0.5, 0.1712], ["Si", 0.0, 0.8333, 0.1712], ["Si", 0.0, 0.3333, 0.1712], ["C", 1.0, 0.5, 0.1854], ["C", 0.1667, 0.8333, 0.1854], ["C", 0.0, 0.0, 0.1854], ["C", 0.1667, 0.3333, 0.1854], ["C", 0.3333, 0.6667, 0.1854], ["C", 0.3333, 0.1667, 0.1854], ["C", 0.5, 0.5, 0.1854], ["C", 0.6667, 0.8333, 0.1854], ["C", 0.5, 1.0, 0.1854], ["C", 0.6667, 0.3333, 0.1854], ["C", 0.8333, 0.6667, 0.1854], ["C", 0.8333, 0.1667, 0.1854], ["Si", 1.0, 0.5, 0.2283], ["Si", 0.1667, 0.8333, 0.2283], ["Si", 0.0, 0.0, 0.2283], ["Si", 0.1667, 0.3333, 0.2283], ["Si", 0.3333, 0.6667, 0.2283], ["Si", 0.3333, 0.1667, 0.2283], ["Si", 0.5, 0.5, 0.2283], ["Si", 0.6667, 0.8333, 0.2283], ["Si", 0.5, 1.0, 0.2283], ["Si", 0.6667, 0.3333, 0.2283], ["Si", 0.8333, 0.6667, 0.2283], ["Si", 0.8333, 0.1667, 0.2283], ["C", 0.1667, 0.6667, 0.2426], ["C", 0.3333, 0.0, 0.2426], ["C", 0.1667, 0.1667, 0.2426], ["C", 0.3333, 0.5, 0.2426], ["C", 0.5, 0.8333, 0.2426], ["C", 0.5, 0.3333, 0.2426], ["C", 0.6667, 0.6667, 0.2426], ["C", 0.8333, 0.0, 0.2426], ["C", 0.6667, 0.1667, 0.2426], ["C", 0.8333, 0.5, 0.2426], ["C", 0.0, 0.8333, 0.2426], ["C", 0.0, 0.3333, 0.2426], ["H", 0.1667, 0.6667, 0.2669], ["H", 0.3333, 0.0, 0.2669], ["H", 0.1667, 0.1667, 0.2669], ["H", 0.3333, 0.5, 0.2669], ["H", 0.5, 0.8333, 0.2669], ["H", 0.5, 0.3333, 0.2669], ["H", 0.6667, 0.6667, 0.2669], ["H", 0.8333, 0.0, 0.2669], ["H", 0.6667, 0.1667, 0.2669], ["H", 0.8333, 0.5, 0.2669], ["H", 0.0, 0.8333, 0.2669], ["H", 0.0, 0.3333, 0.2669], ["O", 0.0054, 0.9906, 0.6591], ["O", 0.3368, 0.8467, 0.9034], ["O", 0.2489, 0.3661, 0.8634], ["Y", 0.2023, 0.043, 0.6914], ["O", 0.7288, 0.3796, 0.7947], ["O", 0.6588, 0.0629, 0.894], ["Hf", 0.7535, 0.34, 0.7479], ["O", 0.4698, 0.152, 0.906], ["O", 0.1334, 0.1787, 0.823], ["Y", 0.9117, 0.7091, 0.8697], ["Y", 0.6045, 0.753, 0.7461], ["Y", 0.9423, 0.3669, 0.6866], ["O", 0.1482, 0.5719, 0.8056], ["O", 0.0241, 0.6561, 0.9092], ["Hf", 0.5403, 0.2786, 0.8208], ["O", 0.6044, 0.1169, 0.7733], ["O", 0.8026, 0.9538, 0.7169], ["O", 0.8084, 0.1596, 0.9611], ["O", 0.2154, 0.6268, 0.7115], ["Hf", 0.7752, 0.1435, 0.8034], ["O", 0.4976, 0.8631, 0.7182], ["O", 0.7164, 0.664, 0.7148], ["O", 0.6755, 0.3369, 0.9624], ["O", 0.3164, 0.9544, 0.7185], ["O", 0.3719, 0.1212, 0.8445], ["O", 0.9357, 0.7028, 0.8141], ["Hf", 0.1793, 0.392, 0.8224], ["O", 0.8752, 0.4896, 0.8561], ["Hf", 0.4306, 0.9989, 0.8732], ["O", 0.656, 0.1854, 0.8396], ["O", 0.0302, 0.934, 0.8467], ["O", 0.4221, 0.5243, 0.7333], ["O", 0.2402, 0.3833, 0.7795], ["O", 0.5028, 0.4954, 0.6616], ["O", 0.8327, 0.481, 0.7118], ["O", 0.0799, 0.339, 0.7204], ["Hf", 0.3394, 0.7641, 0.8181], ["O", 0.1627, 0.1519, 0.9069], ["Hf", 0.6159, 0.1555, 0.9338], ["Hf", 0.1991, 0.0012, 0.8152], ["O", 0.4997, 0.0033, 0.9634], ["O", 0.2187, 0.1903, 0.729], ["O", 0.0174, 0.5325, 0.6555], ["O", 0.4856, 0.9752, 0.6589], ["O", 0.172, 0.8413, 0.964], ["O", 0.3502, 0.171, 0.9645], ["O", 0.9086, 0.2734, 0.7707], ["Y", 0.9784, 0.1244, 0.7465], ["O", 0.7855, 0.3412, 0.9109], ["O", 0.5644, 0.3506, 0.7317], ["Hf", 0.207, 0.7267, 0.9356], ["O", 0.6593, 0.8098, 0.9614], ["O", 0.7981, 0.6445, 0.9635], ["O", 0.487, 0.4852, 0.9637], ["Hf", 0.8256, 0.2845, 0.8709], ["O", 0.55, 0.4409, 0.8413], ["Hf", 0.8497, 0.5241, 0.9347], ["Y", 0.9263, 0.731, 0.7532], ["O", 0.8287, 0.0353, 0.8377], ["O", 0.9554, 0.5416, 0.7629], ["O", 0.9522, 0.3222, 0.8286], ["Y", 0.952, 0.1133, 0.9335], ["O", 0.8141, 0.6558, 0.6594], ["O", 0.3425, 0.1804, 0.6581], ["O", 0.555, 0.7154, 0.8957], ["Hf", 0.8495, 0.8667, 0.8105], ["O", 0.3461, 0.6708, 0.6579], ["O", 0.3679, 0.5958, 0.8333], ["O", 0.0327, 0.9498, 0.7817], ["O", 0.7521, 0.6089, 0.9068], ["O", 0.2809, 0.8995, 0.7869], ["Hf", 0.9333, 0.5186, 0.8113], ["O", 0.9959, 0.993, 0.9636], ["O", 0.5133, 0.8912, 0.8452], ["O", 0.1483, 0.3358, 0.6583], ["Hf", 0.0597, 0.1295, 0.8674], ["O", 0.7866, 0.9842, 0.7809], ["Y", 0.3052, 0.4851, 0.6887], ["Hf", 0.8444, 0.8315, 0.6861], ["O", 0.0078, 0.5289, 0.9622], ["O", 0.7415, 0.7189, 0.7775], ["Hf", 0.6885, 0.8978, 0.872], ["O", 0.8372, 0.1753, 0.657], ["Hf", 0.4624, 0.5294, 0.866], ["Y", 0.1513, 0.5091, 0.7541], ["O", 0.6769, 0.3454, 0.659], ["O", 0.6886, 0.8485, 0.6589], ["Hf", 0.3737, 0.3316, 0.7534], ["O", 0.171, 0.3099, 0.96], ["O", 0.3858, 0.2127, 0.7884], ["O", 0.0071, 0.8711, 0.7144], ["O", 0.1851, 0.8464, 0.6597], ["Hf", 0.3197, 0.2851, 0.9345], ["Hf", 0.6621, 0.4747, 0.6905], ["Hf", 0.6173, 0.6429, 0.9338], ["O", 0.8745, 0.958, 0.8941], ["Hf", 0.3156, 0.8066, 0.687], ["O", 0.4552, 0.451, 0.9082], ["Hf", 0.4311, 0.9488, 0.7547], ["Y", 0.6736, 0.0218, 0.6879], ["O", 0.4348, 0.779, 0.7758], ["O", 0.9711, 0.2407, 0.8872], ["O", 0.7563, 0.2055, 0.7176], ["O", 0.2428, 0.8514, 0.8436], ["O", 0.72, 0.7491, 0.8468], ["O", 0.3169, 0.6606, 0.9618]]}, "definitions": "The barrier for holes is the channel's valence edge less the insulator's, and that for electrons is the insulator's conduction edge less the channel's. By our own rule, the glass's valence edge passes over one filled level for every 20 anions, which in oxides usually puts it 0.2 to 0.7 eV under the highest, and with nitrogen can put it further. Its conduction edge passes over up to as many empty levels that are spread over fewer than ten atoms.", "run_times": ["r²SCAN and HSE06 on the channel's crystal (8 atoms): 8 s on 16 vCPUs (Intel Xeon).", "melt, quench and vibrations of the glass with PET-MAD, 6 runs (97 atoms): 1,533 to 2,542 s each on 4 vCPUs (AMD EPYC).", "r²SCAN relaxation of the glass in the DFT code, 6 runs (97 atoms): 140 to 791 s each on 16 vCPUs (AMD EPYC, Intel Xeon).", "levels of the glass in the DFT code, once with HSE06 and twice with dielectric-dependent PBE0, 6 runs (97 atoms): 467 to 721 s each on 16 vCPUs (AMD EPYC, Intel Xeon).", "melt and quench of the insulator on the channel with PET-MAD, 10 runs (274 atoms): 787 to 1,891 s each on 16 vCPUs (AMD EPYC, Intel Xeon).", "r²SCAN relaxation of the stack in the DFT code, 10 runs (370 atoms): 219 to 894 s each on 16 vCPUs (AMD EPYC, Intel Xeon)."]}